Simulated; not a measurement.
{"formula": "ZnGeP2", "space_group": "I-42d", "property": "the elastic constants, and the bulk, shear and Young's moduli, in HSE06", "method": {"name": "small strains in HSE06, starting from the crystal as relaxed in HSE06", "program": "dft", "run_in": "HSE06", "as_run": ["The DFT code strained the relaxed crystal in HSE06. Its stresses are corrected for a coarse k-mesh by runs of r²SCAN."], "in_general": "The crystal is relaxed in HSE06, with D3 dispersion if its ground state is in HSE06+D3 or has layers, chains or molecules, and strained slightly along each independent direction, in its magnetic order. Each cell's atoms are relaxed on a coarse k-mesh, and r²SCAN's change of stress on a fine one corrects for that, except in magnetic, correlated or nearly gapless insulators. The moduli are Hill's means at 0 K. The DFT code relaxes the crystal and each strained cell's atoms, and gives the stresses. Our own scripts combine them and fit the constants."}, "notes": ["The DFT code strained the relaxed crystal in HSE06. Its stresses are corrected for a coarse k-mesh by runs of r²SCAN."], "structure": {"cell": {"a": 5.475, "c": 10.736}, "sites": [["Zn", "4a", 0, 0, 0], ["Ge", "4b", 0, 0, 0.5], ["P", "8d", 0.2574, 0.25, 0.125]], "relaxed_in": "HSE06", "starting_structure": "a measured one from the Crystallography Open Database"}, "values": {"bulk_modulus_in_HSE06_in_GPa": 83, "shear_modulus_in_HSE06_in_GPa": 54, "Young's_modulus_in_HSE06_in_GPa": 132}, "notes_on_the_results": {"notes": ["Elastic constants in GPa (atoms relaxed under strains of about 1%, x along a and y in the plane of a and b): C₁₁ = 133, C₁₂ = 56.2, C₁₃ = 59.3, C₃₃ = 133, C₄₄ = 68.8, C₆₆ = 67.0.", "A polycrystal, by Hill's mean: bulk modulus 83.2 GPa, shear modulus 53.6 GPa, Young's modulus 132 GPa, Poisson's ratio 0.23.", "Held at the hybrid's lattice and not its own, and with its atoms relaxed, r²SCAN gives a bulk modulus of 80.3 GPa and a shear modulus of 54.7 GPa."]}, "run_times": {"this_calculation": ["r²SCAN relaxation in a fixed cell for the elastic constants, 3 runs (8 atoms, 147 k-points): from 20 s (3 steps) to 37 s (5 steps) on 4 vCPUs (Intel Xeon), summing to 92 s.", "r²SCAN relaxation in a fixed cell for the elastic constants, 2 runs (8 atoms, 147 k-points, 4 steps): 16 to 33 s each on 16 vCPUs (Intel Xeon).", "HSE06 relaxation in a fixed cell for the elastic constants, 4 runs (8 atoms, 32 k-points): from 80 s to 2.2 min (both of those: 4 steps) on 16 vCPUs, summing to 7.1 min.", "r²SCAN single point for the elastic constants, 8 runs (8 atoms): from 4 s (32 k-points) to 24 s (147 k-points) on 4 vCPUs (Intel Xeon), summing to 84 s.", "Together these used 2.3 vCPU-hours."]}}